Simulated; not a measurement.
{"formula": "La2PtCuSi4", "space_group": "Amm2", "property": "plasma frequency and Fermi velocity", "method": {"name": "r²SCAN", "program": "The DFT code and BoltzTraP2 26.3.1", "known_error": "In our tests on 28 metals, its plasma frequencies missed the measured ones by 13% in the median and were mostly too high, most of all in the magnets Fe and FeSn, at 1.7 and 2.6 times the measured."}, "notes": ["BoltzTraP2 interpolated the bands from 1539 irreducible k-points. The sums over the Fermi surface are at 300 K, without spin–orbit coupling. The plasma frequency is Drude's, unscreened. All electrons are taken to have one mean free path λ, which isn't calculated. Correlations that make electrons heavier are left out."], "values": {"plasma_frequency_eV": 3.37, "rms_fermi_velocity_1e5_m_per_s": 5.88, "resistivity_times_mean_free_path_1e-16_ohm_m2": 27.1, "lowest_plasma_frequency_eV": 3.12, "highest_plasma_frequency_eV": 3.54, "resistivity_times_mean_free_path_along_best_axis_1e-16_ohm_m2": 25.1, "resistivity_times_mean_free_path_along_worst_axis_1e-16_ohm_m2": 31.4}, "structure": {"cell": {"a": 4.189, "b": 4.329, "c": 16.976}, "sites": [["La", "2a", 0, 0, 0], ["La", "2b", 0.5, 0, 0.2108], ["Pt", "2a", 0, 0, 0.7908], ["Cu", "2b", 0.5, 0, 0.4321], ["Si", "2a", 0, 0, 0.3594], ["Si", "2a", 0, 0, 0.6466], ["Si", "2b", 0.5, 0, 0.5725], ["Si", "2b", 0.5, 0, 0.862]], "relaxed_in": "r²SCAN", "starting_structure": "a calculated one from the Open Quantum Materials Database"}, "ground_state": {"method": "r²SCAN", "program": "dft", "energy_above_hull_meV_per_atom": 11, "magnetic_order": "none"}, "notes_on_the_results": {"notes": ["The plasma frequency is 3.54 eV along a, 3.44 along b and 3.12 along c, with a root mean square of 3.37. On their own k-mesh, these sums have 0.24 states per eV and atom at the Fermi level.", "The resistivity times λ is 25.1 × 10⁻¹⁶ Ω m² along b, 25.6 along a and 31.4 along c, with a harmonic mean of 27.1."]}, "run_times": {"this_property": ["r²SCAN single point with band energies (8 atoms, 270 k-points, bands at 88 k-points): 24 s on 4 vCPUs (AMD EPYC).", "r²SCAN single point with band energies, 6 runs (8 atoms, 270 k-points): from 12 s (bands at 238 k-points) to 35 s (bands at 1,539 k-points) on 16 vCPUs (AMD EPYC), summing to 1.8 min.", "BoltzTraP2, band interpolation and Boltzmann transport, 4 runs (8 atoms, 5 bands): from 4 s (88 irreducible k-points) to 19 s (1,539 irreducible k-points) on 4 vCPUs (AMD EPYC), summing to 32 s.", "Together these used 32 vCPU-minutes."]}}